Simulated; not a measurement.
{"formula": "Cu2ZnGeSe4", "space_group": "I-4", "property": "relaxed structure and ground state", "method": {"name": "LDA", "program": "dft", "in_general": "The crystal is relaxed with density functional theory in a plane-wave PAW code, using LDA, the local density approximation, with spin. DFT starts from a learned potential's guess (PET-MAD or PET-OMat) where that lies near the starting structure, and from the starting structure too where the guess goes far. A few collinear magnetic orders are tried wherever a moment survives, and the relaxation keeps the starting symmetry unless such an order lowers it. All this is at 0 K, for perfectly ordered crystals, without zero-point energy, spin–orbit coupling, a Hubbard U or long-range dispersion forces.", "caveats": ["Its PAW files were made for PBE, and in tests two programs' LDA formation energies typically differed by 0.01 eV per atom, and by 0.02 in oxides."]}, "structure": {"cell": {"a": 5.499, "c": 10.947}, "sites": [["Cu", "2a", 0, 0, 0], ["Cu", "2c", 0, 0.5, 0.25], ["Zn", "2b", 0, 0, 0.5], ["Ge", "2d", 0, 0.5, 0.75], ["Se", "8g", 0.2413, 0.248, 0.1245]], "relaxed_in": "LDA", "starting_structure": "a calculated one from the Open Quantum Materials Database", "before_relaxation": {"space_group": "I-4", "cell": {"a": 5.679, "c": 11.235}, "sites": [["Cu", "2a", 0, 0, 0], ["Cu", "2c", 0, 0.5, 0.25], ["Zn", "2b", 0, 0, 0.5], ["Ge", "2d", 0, 0.5, 0.75], ["Se", "8g", 0.2434, 0.2463, 0.1252]]}}, "values": {"volume_Å3_per_atom": 20.69, "density_g_per_cm3": 5.83, "formation_energy_eV_per_atom": -0.336, "band_gap_eV": 0.0, "magnetic_order": "none"}, "notes_on_the_results": {"notes": ["Relaxed Cu₂ZnGeSe₄: space group I-4, 8 atoms in the primitive cell, 20.69 Å³ per atom, 5.83 g/cm³", "Neighbours: Cu1 has 4 Se at 2.34 Å [CuSe₄ tetrahedron]. Cu2 has 4 Se at 2.36 Å [CuSe₄ tetrahedron]. Zn has 4 Se at 2.41 Å [ZnSe₄ tetrahedron]. Ge has 4 Se at 2.40 Å [GeSe₄ tetrahedron]. Se has 2 Cu at 2.34 and 2.36 Å, 1 Ge at 2.40 Å and 1 Zn at 2.41 Å. The shortest Cu–Cu distance is 3.88 Å, Cu–Zn 3.88 Å, Cu–Ge 3.88 Å and Zn–Ge 3.88 Å.", "Formation energy: −0.336 eV per atom, from fcc Cu (space group Fm-3m), hcp Zn (space group P6_3/mmc), Ge (space group Fd-3m) and trigonal Se (space group P3_121).", "Magnetism: no moments. No lower state came from starting with parallel spins.", "Band gap (LDA): none, or under 0.05 eV, as the valence and conduction bands touch or nearly do. They are at most 0.01 eV apart, and the search goes no further. The density of states at the Fermi level, averaged over about 0.1 eV, is under 0.02 per eV per atom."]}, "run_times": {"this_calculation": ["The learned potential PET-MAD, first guess at the structure, which DFT may not use (8 atoms): 13 s on 4 vCPUs (AMD EPYC).", "LDA single point, 5 runs (8 atoms): from 7 s (200 k-points, light settings) to 18 s (200 k-points, spin-polarised, light settings) on 4 vCPUs (AMD EPYC), summing to 62 s.", "LDA relaxation (8 atoms, 245 k-points, 5 steps): 18 s on 4 vCPUs (AMD EPYC).", "LDA single point with band energies, 4 runs (8 atoms, 245 k-points): from 9 s (bands at 3 k-points) to 37 s (bands at 194 k-points) on 4 vCPUs (AMD EPYC), summing to 71 s.", "LDA single point with band energies (8 atoms, 245 k-points, bands at 660 k-points): 20 s on 16 vCPUs (AMD EPYC).", "Together these used 16 vCPU-minutes."]}}